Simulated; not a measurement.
{"material": "amorphous Ti₀.₆Ta₀.₄O₁.₈₉N₀.₂₁ on GaN", "family": "amorphous insulators on GaN and silicon carbide", "design": {"channel": "GaN", "host": "Ti", "guest": "Ta", "share": 0.4, "nitrogen": 0.1}, "what": "one periodic stack of amorphous Ti₀.₆Ta₀.₄O₁.₈₉N₀.₂₁ and GaN(0001), with two interfaces", "formula": "Ga120Ta14Ti21H18N128O74", "method": "Quenched from the melt with the learned potential PET-MAD, and partly relaxed in r²SCAN with the channel's inner planes held. The barriers use this stack's line-up, HSE06 edges for the channel, and dielectric-dependent PBE0 edges for the vibrating glass. The channel is two mirrored halves, whose backs are capped with hydrogen and face each other across a gap.", "check_against_measurements": {"summary": "Barriers for holes were compared with 18 photoemission values from three groups, mostly of simple oxides on GaN. A change of insulator within one group's values was 0.63 eV off, against 1.03 eV for predicting no change, but among the metal oxides alone it was hardly better than predicting no change. Barriers for electrons failed the same check (1.6 eV off, no better than no change), and oxynitrides, the interface's own dipole and the other properties are unchecked.", "properties": {"barrier for holes": {"bar": "missed, with an error in a change of 0.63 eV, where 0.5 was allowed and predicting no change gives 1.03", "least_change_taken_as_resolved": "0.65 eV"}}, "failed": {"barrier for electrons": "an error in a change of 1.63 eV, against a bar of 0.50 and 1.60 for predicting no change"}}, "known_limit": "Against 12 measured cases on GaN and SiC, ten of this method's conduction edges were within about 0.8 eV, as often high as low. MgO's was about 3 eV too low, and that of an oxide of Al and Ti 1.5 eV too high. So a change in the barrier for electrons between insulators was no better than predicting none.", "caveats": ["By our own rule, a cell is partly crystallised if its cations' strongest Bragg peak is over half a perfect crystal's. Glassy ones have 0.15 to 0.4 of it, and some lie between.", "The hybrid's gaps of these glasses can miss those of real films by about 2 eV either way. Silica's is 9.9 eV against a measured 8.9 (Afanas'ev and Stesmans, 2000), and MgO's barriers on GaN are 2.3 eV for holes and 0.1 for electrons, against a measured 1.2 and 2.8 (Supardan and colleagues, 2019)."], "against_photoemission": "This very pair wasn't compared. In the check's TiO₂ on GaN, the insulator's conduction edge over the channel's valence edge is 0.53 eV above one group's measured value, and the barrier for holes is 0.34 eV above one group's measured value. Nitrogen moves the valence edge, and this design may miss by another amount.", "quench_ps": 13.8, "partly_crystallised": false, "strongest_bragg_peak_of_the_cations": 0.261, "barriers_ev": {"electrons": 0.533, "holes": 0.664}, "r2scan_gap_at_one_k_point_ev": 2.195, "largest_force_left_ev_angstrom": 0.368, "structure_from_learned_potential": {"lattice_angstrom": [[9.567, 5.524, 0.0], [-9.567, 5.524, 0.0], [0.0, 0.0, 45.586]], "sites_fractional": [["Ga", 0.0017, 0.5013, 0.6138], ["Ga", 0.1688, 0.8388, 0.6139], ["Ga", 0.9973, 0.9984, 0.6193], ["Ga", 0.1658, 0.3351, 0.6158], ["Ga", 0.3394, 0.67, 0.6163], ["Ga", 0.3362, 0.1704, 0.6153], ["Ga", 0.5025, 0.505, 0.6132], ["Ga", 0.6702, 0.8429, 0.6173], ["Ga", 0.4982, 0.0006, 0.6159], ["Ga", 0.6659, 0.3324, 0.6094], ["Ga", 0.8383, 0.6709, 0.6143], ["Ga", 0.8366, 0.1714, 0.6156], ["N", 0.1711, 0.67, 0.6026], ["N", 0.3355, 0.0049, 0.6002], ["N", 0.165, 0.1657, 0.6036], ["N", 0.3334, 0.5015, 0.6014], ["N", 0.5026, 0.8362, 0.6017], ["N", 0.499, 0.3365, 0.5995], ["N", 0.6703, 0.6748, 0.6024], ["N", 0.8379, 0.0046, 0.6019], ["N", 0.6664, 0.1629, 0.6005], ["N", 0.8354, 0.503, 0.5999], ["N", 0.0027, 0.84, 0.6006], ["N", 0.0018, 0.3352, 0.6001], ["Ga", 0.1679, 0.6674, 0.5588], ["Ga", 0.3341, 0.001, 0.5582], ["Ga", 0.1654, 0.1655, 0.5597], ["Ga", 0.3326, 0.4999, 0.5586], ["Ga", 0.5008, 0.8339, 0.559], ["Ga", 0.4986, 0.3332, 0.5574], ["Ga", 0.6677, 0.6688, 0.5589], ["Ga", 0.8346, 0.0004, 0.5593], ["Ga", 0.6666, 0.1644, 0.558], ["Ga", 0.8345, 0.5014, 0.5576], ["Ga", 0.0006, 0.8355, 0.5585], ["Ga", 0.0, 0.3329, 0.5581], ["N", 0.0, 0.5, 0.5445], ["N", 0.1667, 0.8333, 0.5445], ["N", 0.0, 0.0, 0.5445], ["N", 0.1667, 0.3333, 0.5445], ["N", 0.3333, 0.6667, 0.5445], ["N", 0.3333, 0.1667, 0.5445], ["N", 0.5, 0.5, 0.5445], ["N", 0.6667, 0.8333, 0.5445], ["N", 0.5, 0.0, 0.5445], ["N", 0.6667, 0.3333, 0.5445], ["N", 0.8333, 0.6667, 0.5445], ["N", 0.8333, 0.1667, 0.5445], ["Ga", 0.0, 0.5, 0.5015], ["Ga", 0.1667, 0.8333, 0.5015], ["Ga", 0.0, 0.0, 0.5015], ["Ga", 0.1667, 0.3333, 0.5015], ["Ga", 0.3333, 0.6667, 0.5015], ["Ga", 0.3333, 0.1667, 0.5015], ["Ga", 0.5, 0.5, 0.5015], ["Ga", 0.6667, 0.8333, 0.5015], ["Ga", 0.5, 0.0, 0.5015], ["Ga", 0.6667, 0.3333, 0.5015], ["Ga", 0.8333, 0.6667, 0.5015], ["Ga", 0.8333, 0.1667, 0.5015], ["N", 0.1667, 0.6667, 0.4875], ["N", 0.3333, 1.0, 0.4875], ["N", 0.1667, 0.1667, 0.4875], ["N", 0.3333, 0.5, 0.4875], ["N", 0.5, 0.8333, 0.4875], ["N", 0.5, 0.3333, 0.4875], ["N", 0.6667, 0.6667, 0.4875], ["N", 0.8333, 1.0, 0.4875], ["N", 0.6667, 0.1667, 0.4875], ["N", 0.8333, 0.5, 0.4875], ["N", 0.0, 0.8333, 0.4875], ["N", 1.0, 0.3333, 0.4875], ["Ga", 0.1667, 0.6667, 0.4446], ["Ga", 0.3333, 1.0, 0.4446], ["Ga", 0.1667, 0.1667, 0.4446], ["Ga", 0.3333, 0.5, 0.4446], ["Ga", 0.5, 0.8333, 0.4446], ["Ga", 0.5, 0.3333, 0.4446], ["Ga", 0.6667, 0.6667, 0.4446], ["Ga", 0.8333, 1.0, 0.4446], ["Ga", 0.6667, 0.1667, 0.4446], ["Ga", 0.8333, 0.5, 0.4446], ["Ga", 0.0, 0.8333, 0.4446], ["Ga", 1.0, 0.3333, 0.4446], ["N", 0.0, 0.5, 0.4305], ["N", 0.1667, 0.8333, 0.4305], ["N", 0.0, 0.0, 0.4305], ["N", 0.1667, 0.3333, 0.4305], ["N", 0.3333, 0.6667, 0.4305], ["N", 0.3333, 0.1667, 0.4305], ["N", 0.5, 0.5, 0.4305], ["N", 0.6667, 0.8333, 0.4305], ["N", 0.5, 0.0, 0.4305], ["N", 0.6667, 0.3333, 0.4305], ["N", 0.8333, 0.6667, 0.4305], ["N", 0.8333, 0.1667, 0.4305], ["Ga", 0.0, 0.5, 0.3876], ["Ga", 0.1667, 0.8333, 0.3876], ["Ga", 0.0, 0.0, 0.3876], ["Ga", 0.1667, 0.3333, 0.3876], ["Ga", 0.3333, 0.6667, 0.3876], ["Ga", 0.3333, 0.1667, 0.3876], ["Ga", 0.5, 0.5, 0.3876], ["Ga", 0.6667, 0.8333, 0.3876], ["Ga", 0.5, 0.0, 0.3876], ["Ga", 0.6667, 0.3333, 0.3876], ["Ga", 0.8333, 0.6667, 0.3876], ["Ga", 0.8333, 0.1667, 0.3876], ["N", 0.1667, 0.6667, 0.3736], ["N", 0.3333, 1.0, 0.3736], ["N", 0.1667, 0.1667, 0.3736], ["N", 0.3333, 0.5, 0.3736], ["N", 0.5, 0.8333, 0.3736], ["N", 0.5, 0.3333, 0.3736], ["N", 0.6667, 0.6667, 0.3736], ["N", 0.8333, 1.0, 0.3736], ["N", 0.6667, 0.1667, 0.3736], ["N", 0.8333, 0.5, 0.3736], ["N", 0.0, 0.8333, 0.3736], ["N", 1.0, 0.3333, 0.3736], ["H", 0.3333, 1.0, 0.3512], ["H", 0.1667, 0.1667, 0.3512], ["H", 0.3333, 0.5, 0.3512], ["H", 0.5, 0.8333, 0.3512], ["H", 0.6667, 0.6667, 0.3512], ["H", 0.6667, 0.1667, 0.3512], ["H", 0.8333, 0.5, 0.3512], ["H", 0.0, 0.8333, 0.3512], ["H", 1.0, 0.3333, 0.3512], ["Ga", 0.9809, 0.483, 0.002], ["Ga", 0.1541, 0.8251, 0.9981], ["Ga", 0.9953, 0.9944, 0.0003], ["Ga", 0.166, 0.3317, 0.0018], ["Ga", 0.3293, 0.6639, 0.999], ["Ga", 0.3401, 0.1664, 0.9973], ["Ga", 0.5025, 0.5019, 0.9978], ["Ga", 0.6591, 0.8368, 0.9978], ["Ga", 0.4924, 0.0091, 0.0013], ["Ga", 0.6798, 0.3426, 0.9996], ["Ga", 0.8167, 0.6547, 0.002], ["Ga", 0.8312, 0.1652, 0.0032], ["N", 0.1564, 0.6572, 0.0111], ["N", 0.3163, 0.9906, 0.0144], ["N", 0.1657, 0.1616, 0.0126], ["N", 0.3345, 0.5003, 0.0139], ["N", 0.4937, 0.8383, 0.0127], ["N", 0.5038, 0.3349, 0.0126], ["N", 0.6579, 0.6722, 0.0139], ["N", 0.8292, 0.9946, 0.0145], ["N", 0.6644, 0.1665, 0.0153], ["N", 0.834, 0.5044, 0.0181], ["N", 0.9887, 0.8246, 0.0132], ["N", 0.0006, 0.3296, 0.0157], ["Ga", 0.1655, 0.6659, 0.0558], ["Ga", 0.3306, 0.999, 0.0568], ["Ga", 0.1671, 0.1655, 0.0562], ["Ga", 0.3346, 0.5006, 0.0566], ["Ga", 0.4999, 0.8344, 0.0562], ["Ga", 0.5007, 0.3338, 0.0558], ["Ga", 0.6648, 0.6674, 0.0567], ["Ga", 0.8325, 0.9981, 0.057], ["Ga", 0.6662, 0.167, 0.0575], ["Ga", 0.8331, 0.5002, 0.059], ["Ga", 0.9988, 0.8319, 0.0565], ["Ga", 0.0006, 0.3331, 0.058], ["N", 0.0, 0.5, 0.071], ["N", 0.1667, 0.8333, 0.071], ["N", 0.0, 0.0, 0.071], ["N", 0.1667, 0.3333, 0.071], ["N", 0.3333, 0.6667, 0.071], ["N", 0.3333, 0.1667, 0.071], ["N", 0.5, 0.5, 0.071], ["N", 0.6667, 0.8333, 0.071], ["N", 0.5, 0.0, 0.071], ["N", 0.6667, 0.3333, 0.071], ["N", 0.8333, 0.6667, 0.071], ["N", 0.8333, 0.1667, 0.071], ["Ga", 0.0, 0.5, 0.1139], ["Ga", 0.1667, 0.8333, 0.1139], ["Ga", 0.0, 0.0, 0.1139], ["Ga", 0.1667, 0.3333, 0.1139], ["Ga", 0.3333, 0.6667, 0.1139], ["Ga", 0.3333, 0.1667, 0.1139], ["Ga", 0.5, 0.5, 0.1139], ["Ga", 0.6667, 0.8333, 0.1139], ["Ga", 0.5, 0.0, 0.1139], ["Ga", 0.6667, 0.3333, 0.1139], ["Ga", 0.8333, 0.6667, 0.1139], ["Ga", 0.8333, 0.1667, 0.1139], ["N", 0.1667, 0.6667, 0.128], ["N", 0.3333, 1.0, 0.128], ["N", 0.1667, 0.1667, 0.128], ["N", 0.3333, 0.5, 0.128], ["N", 0.5, 0.8333, 0.128], ["N", 0.5, 0.3333, 0.128], ["N", 0.6667, 0.6667, 0.128], ["N", 0.8333, 1.0, 0.128], ["N", 0.6667, 0.1667, 0.128], ["N", 0.8333, 0.5, 0.128], ["N", 0.0, 0.8333, 0.128], ["N", 1.0, 0.3333, 0.128], ["Ga", 0.1667, 0.6667, 0.1709], ["Ga", 0.3333, 1.0, 0.1709], ["Ga", 0.1667, 0.1667, 0.1709], ["Ga", 0.3333, 0.5, 0.1709], ["Ga", 0.5, 0.8333, 0.1709], ["Ga", 0.5, 0.3333, 0.1709], ["Ga", 0.6667, 0.6667, 0.1709], ["Ga", 0.8333, 1.0, 0.1709], ["Ga", 0.6667, 0.1667, 0.1709], ["Ga", 0.8333, 0.5, 0.1709], ["Ga", 0.0, 0.8333, 0.1709], ["Ga", 1.0, 0.3333, 0.1709], ["N", 0.0, 0.5, 0.185], ["N", 0.1667, 0.8333, 0.185], ["N", 0.0, 0.0, 0.185], ["N", 0.1667, 0.3333, 0.185], ["N", 0.3333, 0.6667, 0.185], ["N", 0.3333, 0.1667, 0.185], ["N", 0.5, 0.5, 0.185], ["N", 0.6667, 0.8333, 0.185], ["N", 0.5, 0.0, 0.185], ["N", 0.6667, 0.3333, 0.185], ["N", 0.8333, 0.6667, 0.185], ["N", 0.8333, 0.1667, 0.185], ["Ga", 0.0, 0.5, 0.2279], ["Ga", 0.1667, 0.8333, 0.2279], ["Ga", 0.0, 0.0, 0.2279], ["Ga", 0.1667, 0.3333, 0.2279], ["Ga", 0.3333, 0.6667, 0.2279], ["Ga", 0.3333, 0.1667, 0.2279], ["Ga", 0.5, 0.5, 0.2279], ["Ga", 0.6667, 0.8333, 0.2279], ["Ga", 0.5, 0.0, 0.2279], ["Ga", 0.6667, 0.3333, 0.2279], ["Ga", 0.8333, 0.6667, 0.2279], ["Ga", 0.8333, 0.1667, 0.2279], ["N", 0.1667, 0.6667, 0.2419], ["N", 0.3333, 1.0, 0.2419], ["N", 0.1667, 0.1667, 0.2419], ["N", 0.3333, 0.5, 0.2419], ["N", 0.5, 0.8333, 0.2419], ["N", 0.5, 0.3333, 0.2419], ["N", 0.6667, 0.6667, 0.2419], ["N", 0.8333, 1.0, 0.2419], ["N", 0.6667, 0.1667, 0.2419], ["N", 0.8333, 0.5, 0.2419], ["N", 0.0, 0.8333, 0.2419], ["N", 1.0, 0.3333, 0.2419], ["H", 0.3333, 1.0, 0.2643], ["H", 0.1667, 0.1667, 0.2643], ["H", 0.3333, 0.5, 0.2643], ["H", 0.5, 0.8333, 0.2643], ["H", 0.6667, 0.6667, 0.2643], ["H", 0.6667, 0.1667, 0.2643], ["H", 0.8333, 0.5, 0.2643], ["H", 0.0, 0.8333, 0.2643], ["H", 1.0, 0.3333, 0.2643], ["Ti", 0.5425, 0.0022, 0.7267], ["O", 0.7289, 0.2975, 0.7491], ["O", 0.479, 0.5206, 0.9555], ["O", 0.5168, 0.4963, 0.6537], ["Ta", 0.7113, 0.7293, 0.7408], ["Ti", 0.0841, 0.3824, 0.7954], ["O", 0.556, 0.0126, 0.8369], ["O", 0.4737, 0.1115, 0.9697], ["Ti", 0.2865, 0.0011, 0.8785], ["O", 0.1572, 0.3447, 0.6558], ["O", 0.6531, 0.8872, 0.8679], ["O", 0.7981, 0.7485, 0.8474], ["O", 0.591, 0.6843, 0.702], ["O", 0.0393, 0.6748, 0.699], ["Ta", 0.4603, 0.8207, 0.8574], ["O", 0.2332, 0.0855, 0.8528], ["O", 0.0647, 0.0067, 0.7978], ["O", 0.99, 0.3585, 0.762], ["N", 0.3679, 0.1879, 0.6575], ["Ti", 0.8144, 0.2619, 0.938], ["O", 0.9748, 0.4395, 0.813], ["O", 0.1694, 0.3164, 0.8565], ["O", 0.2946, 0.848, 0.8558], ["O", 0.1213, 0.8237, 0.9576], ["O", 0.5276, 0.9928, 0.7658], ["O", 0.8001, 0.0998, 0.7685], ["O", 0.4912, 0.8119, 0.8121], ["Ta", 0.003, 0.8165, 0.6822], ["N", 0.8439, 0.1891, 0.6576], ["Ta", 0.5095, 0.3782, 0.808], ["Ti", 0.8273, 0.9867, 0.9406], ["O", 0.1264, 0.5765, 0.8678], ["O", 0.9663, 0.9769, 0.6616], ["N", 0.0898, 0.841, 0.8871], ["Ti", 0.2987, 0.3517, 0.9392], ["O", 0.9715, 0.0646, 0.8545], ["O", 0.9851, 0.4735, 0.6538], ["Ti", 0.9355, 0.4381, 0.8825], ["O", 0.2678, 0.5143, 0.7898], ["O", 0.1727, 0.2029, 0.9121], ["O", 0.6405, 0.1713, 0.929], ["O", 0.173, 0.3543, 0.9613], ["O", 0.4937, 0.2937, 0.7713], ["O", 0.4517, 0.9805, 0.6551], ["Ta", 0.4874, 0.6983, 0.931], ["Ta", 0.4195, 0.6709, 0.695], ["O", 0.6202, 0.6564, 0.9108], ["N", 0.8126, 0.7757, 0.7808], ["Ta", 0.0718, 0.7162, 0.8561], ["O", 0.2527, 0.5086, 0.7062], ["O", 0.4567, 0.3474, 0.7115], ["O", 0.3368, 0.5, 0.9082], ["N", 0.6545, 0.8453, 0.9541], ["O", 0.6583, 0.3216, 0.6498], ["O", 0.8027, 0.2691, 0.8668], ["Ti", 0.8463, 0.4118, 0.7828], ["O", 0.4239, 0.8318, 0.7104], ["Ti", 0.591, 0.3508, 0.7374], ["Ti", 0.888, 0.5596, 0.7204], ["Ti", 0.8271, 0.035, 0.6775], ["O", 0.3809, 0.6732, 0.656], ["Ti", 0.6586, 0.5404, 0.9329], ["O", 0.4881, 0.108, 0.8803], ["O", 0.9086, 0.94, 0.9049], ["O", 0.7418, 0.478, 0.802], ["O", 0.8586, 0.7316, 0.7117], ["O", 0.6881, 0.5363, 0.7439], ["O", 0.0041, 0.7358, 0.8202], ["O", 0.3435, 0.2335, 0.9583], ["O", 0.8849, 0.6937, 0.6527], ["Ti", 0.0874, 0.3754, 0.6879], ["Ta", 0.3351, 0.0235, 0.6781], ["O", 0.5527, 0.361, 0.9204], ["Ti", 0.8713, 0.2336, 0.7328], ["Ta", 0.0313, 0.1864, 0.8891], ["Ti", 0.649, 0.0313, 0.7969], ["O", 0.7646, 0.9568, 0.8116], ["O", 0.7105, 0.5318, 0.9708], ["Ta", 0.5287, 0.36, 0.6739], ["O", 0.6981, 0.2163, 0.8082], ["N", 0.5675, 0.5697, 0.8098], ["Ta", 0.627, 0.1978, 0.8505], ["O", 0.8769, 0.4316, 0.9182], ["O", 0.8633, 0.6841, 0.9273], ["O", 0.6918, 0.8981, 0.6567], ["O", 0.0605, 0.3707, 0.8971], ["O", 0.8513, 0.137, 0.9635], ["N", 0.9231, 0.3907, 0.707], ["O", 0.3557, 0.6805, 0.959], ["Ti", 0.2392, 0.4868, 0.8749], ["O", 0.838, 0.93, 0.739], ["O", 0.8944, 0.5657, 0.8669], ["Ti", 0.8068, 0.6694, 0.8116], ["Ti", 0.4666, 0.1717, 0.9329], ["O", 0.8613, 0.135, 0.9111], ["Ta", 0.8912, 0.986, 0.7812], ["Ti", 0.8158, 0.8919, 0.8664], ["O", 0.1727, 0.873, 0.6536], ["Ti", 0.8239, 0.3473, 0.6711], ["O", 0.9973, 0.2069, 0.7095], ["O", 0.375, 0.625, 0.8506], ["O", 0.9706, 0.9625, 0.9582], ["O", 0.8333, 0.3587, 0.9732], ["O", 0.0295, 0.2011, 0.802], ["O", 0.2929, 0.0427, 0.9178], ["Ta", 0.0216, 0.8497, 0.9276], ["O", 0.9376, 0.5651, 0.7583], ["O", 0.1699, 0.9654, 0.7018], ["N", 0.5381, 0.7087, 0.7564], ["O", 0.7111, 0.4178, 0.6976], ["Ta", 0.4598, 0.6472, 0.7932], ["O", 0.4745, 0.1094, 0.7106], ["O", 0.4372, 0.7827, 0.8998], ["Ti", 0.1451, 0.1444, 0.825], ["O", 0.5571, 0.3193, 0.8431], ["O", 0.7181, 0.0689, 0.7105], ["O", 0.3141, 0.2859, 0.8116]]}, "structure_after_r2scan": {"lattice_angstrom": [[9.567, 5.524, 0.0], [-9.567, 5.524, 0.0], [0.0, 0.0, 45.586]], "sites_fractional": [["Ga", 0.9992, 0.4983, 0.6128], ["Ga", 0.1709, 0.8372, 0.6138], ["Ga", 0.9973, 0.0002, 0.6179], ["Ga", 0.1649, 0.3337, 0.6168], ["Ga", 0.3389, 0.6675, 0.6152], ["Ga", 0.3384, 0.1698, 0.6167], ["Ga", 0.5024, 0.5035, 0.6153], ["Ga", 0.6662, 0.836, 0.6162], ["Ga", 0.5001, 0.9993, 0.6149], ["Ga", 0.6694, 0.3339, 0.6105], ["Ga", 0.8429, 0.6717, 0.6169], ["Ga", 0.8343, 0.1677, 0.6144], ["N", 0.1704, 0.6674, 0.6022], ["N", 0.3363, 0.005, 0.6006], ["N", 0.1682, 0.1668, 0.6039], ["N", 0.3339, 0.4975, 0.6017], ["N", 0.5017, 0.8344, 0.6008], ["N", 0.5006, 0.3368, 0.601], ["N", 0.6715, 0.6698, 0.6033], ["N", 0.8334, 0.9996, 0.6012], ["N", 0.666, 0.1643, 0.6], ["N", 0.8352, 0.5049, 0.5999], ["N", 0.0042, 0.8392, 0.6014], ["N", 0.0021, 0.3325, 0.6002], ["Ga", 0.1678, 0.6671, 0.5586], ["Ga", 0.3341, 0.0013, 0.5583], ["Ga", 0.1665, 0.1662, 0.5598], ["Ga", 0.3329, 0.499, 0.5588], ["Ga", 0.5007, 0.8338, 0.5584], ["Ga", 0.4988, 0.3335, 0.5582], ["Ga", 0.6679, 0.6675, 0.5594], ["Ga", 0.8336, 0.9997, 0.5588], ["Ga", 0.6665, 0.1651, 0.5578], ["Ga", 0.834, 0.5019, 0.5577], ["Ga", 0.0002, 0.8347, 0.5588], ["Ga", 0.0004, 0.3326, 0.558], ["N", 0.0, 0.5, 0.5445], ["N", 0.1667, 0.8333, 0.5445], ["N", 0.0, 0.0, 0.5445], ["N", 0.1667, 0.3333, 0.5445], ["N", 0.3333, 0.6667, 0.5445], ["N", 0.3333, 0.1667, 0.5445], ["N", 0.5, 0.5, 0.5445], ["N", 0.6667, 0.8333, 0.5445], ["N", 0.5, 0.0, 0.5445], ["N", 0.6667, 0.3333, 0.5445], ["N", 0.8333, 0.6667, 0.5445], ["N", 0.8333, 0.1667, 0.5445], ["Ga", 0.0, 0.5, 0.5015], ["Ga", 0.1667, 0.8333, 0.5015], ["Ga", 0.0, 0.0, 0.5015], ["Ga", 0.1667, 0.3333, 0.5015], ["Ga", 0.3333, 0.6667, 0.5015], ["Ga", 0.3333, 0.1667, 0.5015], ["Ga", 0.5, 0.5, 0.5015], ["Ga", 0.6667, 0.8333, 0.5015], ["Ga", 0.5, 0.0, 0.5015], ["Ga", 0.6667, 0.3333, 0.5015], ["Ga", 0.8333, 0.6667, 0.5015], ["Ga", 0.8333, 0.1667, 0.5015], ["N", 0.1667, 0.6667, 0.4875], ["N", 0.3333, 1.0, 0.4875], ["N", 0.1667, 0.1667, 0.4875], ["N", 0.3333, 0.5, 0.4875], ["N", 0.5, 0.8333, 0.4875], ["N", 0.5, 0.3333, 0.4875], ["N", 0.6667, 0.6667, 0.4875], ["N", 0.8333, 1.0, 0.4875], ["N", 0.6667, 0.1667, 0.4875], ["N", 0.8333, 0.5, 0.4875], ["N", 0.0, 0.8333, 0.4875], ["N", 1.0, 0.3333, 0.4875], ["Ga", 0.1667, 0.6667, 0.4446], ["Ga", 0.3333, 1.0, 0.4446], ["Ga", 0.1667, 0.1667, 0.4446], ["Ga", 0.3333, 0.5, 0.4446], ["Ga", 0.5, 0.8333, 0.4446], ["Ga", 0.5, 0.3333, 0.4446], ["Ga", 0.6667, 0.6667, 0.4446], ["Ga", 0.8333, 1.0, 0.4446], ["Ga", 0.6667, 0.1667, 0.4446], ["Ga", 0.8333, 0.5, 0.4446], ["Ga", 0.0, 0.8333, 0.4446], ["Ga", 1.0, 0.3333, 0.4446], ["N", 0.0, 0.5, 0.4305], ["N", 0.1667, 0.8333, 0.4305], ["N", 0.0, 0.0, 0.4305], ["N", 0.1667, 0.3333, 0.4305], ["N", 0.3333, 0.6667, 0.4305], ["N", 0.3333, 0.1667, 0.4305], ["N", 0.5, 0.5, 0.4305], ["N", 0.6667, 0.8333, 0.4305], ["N", 0.5, 0.0, 0.4305], ["N", 0.6667, 0.3333, 0.4305], ["N", 0.8333, 0.6667, 0.4305], ["N", 0.8333, 0.1667, 0.4305], ["Ga", 0.0, 0.5, 0.3876], ["Ga", 0.1667, 0.8333, 0.3876], ["Ga", 0.0, 0.0, 0.3876], ["Ga", 0.1667, 0.3333, 0.3876], ["Ga", 0.3333, 0.6667, 0.3876], ["Ga", 0.3333, 0.1667, 0.3876], ["Ga", 0.5, 0.5, 0.3876], ["Ga", 0.6667, 0.8333, 0.3876], ["Ga", 0.5, 0.0, 0.3876], ["Ga", 0.6667, 0.3333, 0.3876], ["Ga", 0.8333, 0.6667, 0.3876], ["Ga", 0.8333, 0.1667, 0.3876], ["N", 0.1667, 0.6667, 0.3736], ["N", 0.3333, 1.0, 0.3736], ["N", 0.1667, 0.1667, 0.3736], ["N", 0.3333, 0.5, 0.3736], ["N", 0.5, 0.8333, 0.3736], ["N", 0.5, 0.3333, 0.3736], ["N", 0.6667, 0.6667, 0.3736], ["N", 0.8333, 1.0, 0.3736], ["N", 0.6667, 0.1667, 0.3736], ["N", 0.8333, 0.5, 0.3736], ["N", 0.0, 0.8333, 0.3736], ["N", 1.0, 0.3333, 0.3736], ["H", 0.3333, 1.0, 0.3512], ["H", 0.1667, 0.1667, 0.3512], ["H", 0.3333, 0.5, 0.3512], ["H", 0.5, 0.8333, 0.3512], ["H", 0.6667, 0.6667, 0.3512], ["H", 0.6667, 0.1667, 0.3512], ["H", 0.8333, 0.5, 0.3512], ["H", 0.0, 0.8333, 0.3512], ["H", 1.0, 0.3333, 0.3512], ["Ga", 0.9802, 0.4831, 0.0013], ["Ga", 0.1572, 0.8278, 0.9973], ["Ga", 0.9963, 0.9926, 0.0], ["Ga", 0.169, 0.3333, 0.0014], ["Ga", 0.3311, 0.6654, 0.9984], ["Ga", 0.3395, 0.1708, 0.9991], ["Ga", 0.505, 0.5038, 0.9984], ["Ga", 0.6615, 0.8367, 0.9975], ["Ga", 0.5014, 0.0134, 0.002], ["Ga", 0.6757, 0.3294, 0.9993], ["Ga", 0.8196, 0.6547, 0.0023], ["Ga", 0.8348, 0.1633, 0.0035], ["N", 0.1576, 0.6588, 0.0106], ["N", 0.3229, 0.995, 0.0131], ["N", 0.1653, 0.1619, 0.0129], ["N", 0.336, 0.5018, 0.0138], ["N", 0.4958, 0.8387, 0.0126], ["N", 0.5064, 0.3374, 0.0132], ["N", 0.6606, 0.6727, 0.0142], ["N", 0.8319, 0.993, 0.0147], ["N", 0.6726, 0.1655, 0.0173], ["N", 0.8305, 0.4991, 0.0176], ["N", 0.9922, 0.8248, 0.0133], ["N", 0.0035, 0.3308, 0.0152], ["Ga", 0.1654, 0.6658, 0.0555], ["Ga", 0.3312, 0.9993, 0.0564], ["Ga", 0.1665, 0.1657, 0.0564], ["Ga", 0.3346, 0.5008, 0.0565], ["Ga", 0.5003, 0.8343, 0.0561], ["Ga", 0.5018, 0.3348, 0.0561], ["Ga", 0.6651, 0.6676, 0.0567], ["Ga", 0.8326, 0.9978, 0.0571], ["Ga", 0.6674, 0.1673, 0.0585], ["Ga", 0.8327, 0.4996, 0.0586], ["Ga", 0.999, 0.8319, 0.0565], ["Ga", 0.0008, 0.3334, 0.0577], ["N", 0.0, 0.5, 0.071], ["N", 0.1667, 0.8333, 0.071], ["N", 0.0, 0.0, 0.071], ["N", 0.1667, 0.3333, 0.071], ["N", 0.3333, 0.6667, 0.071], ["N", 0.3333, 0.1667, 0.071], ["N", 0.5, 0.5, 0.071], ["N", 0.6667, 0.8333, 0.071], ["N", 0.5, 0.0, 0.071], ["N", 0.6667, 0.3333, 0.071], ["N", 0.8333, 0.6667, 0.071], ["N", 0.8333, 0.1667, 0.071], ["Ga", 0.0, 0.5, 0.1139], ["Ga", 0.1667, 0.8333, 0.1139], ["Ga", 0.0, 0.0, 0.1139], ["Ga", 0.1667, 0.3333, 0.1139], ["Ga", 0.3333, 0.6667, 0.1139], ["Ga", 0.3333, 0.1667, 0.1139], ["Ga", 0.5, 0.5, 0.1139], ["Ga", 0.6667, 0.8333, 0.1139], ["Ga", 0.5, 0.0, 0.1139], ["Ga", 0.6667, 0.3333, 0.1139], ["Ga", 0.8333, 0.6667, 0.1139], ["Ga", 0.8333, 0.1667, 0.1139], ["N", 0.1667, 0.6667, 0.128], ["N", 0.3333, 1.0, 0.128], ["N", 0.1667, 0.1667, 0.128], ["N", 0.3333, 0.5, 0.128], ["N", 0.5, 0.8333, 0.128], ["N", 0.5, 0.3333, 0.128], ["N", 0.6667, 0.6667, 0.128], ["N", 0.8333, 1.0, 0.128], ["N", 0.6667, 0.1667, 0.128], ["N", 0.8333, 0.5, 0.128], ["N", 0.0, 0.8333, 0.128], ["N", 1.0, 0.3333, 0.128], ["Ga", 0.1667, 0.6667, 0.1709], ["Ga", 0.3333, 1.0, 0.1709], ["Ga", 0.1667, 0.1667, 0.1709], ["Ga", 0.3333, 0.5, 0.1709], ["Ga", 0.5, 0.8333, 0.1709], ["Ga", 0.5, 0.3333, 0.1709], ["Ga", 0.6667, 0.6667, 0.1709], ["Ga", 0.8333, 1.0, 0.1709], ["Ga", 0.6667, 0.1667, 0.1709], ["Ga", 0.8333, 0.5, 0.1709], ["Ga", 0.0, 0.8333, 0.1709], ["Ga", 1.0, 0.3333, 0.1709], ["N", 0.0, 0.5, 0.185], ["N", 0.1667, 0.8333, 0.185], ["N", 0.0, 0.0, 0.185], ["N", 0.1667, 0.3333, 0.185], ["N", 0.3333, 0.6667, 0.185], ["N", 0.3333, 0.1667, 0.185], ["N", 0.5, 0.5, 0.185], ["N", 0.6667, 0.8333, 0.185], ["N", 0.5, 0.0, 0.185], ["N", 0.6667, 0.3333, 0.185], ["N", 0.8333, 0.6667, 0.185], ["N", 0.8333, 0.1667, 0.185], ["Ga", 0.0, 0.5, 0.2279], ["Ga", 0.1667, 0.8333, 0.2279], ["Ga", 0.0, 0.0, 0.2279], ["Ga", 0.1667, 0.3333, 0.2279], ["Ga", 0.3333, 0.6667, 0.2279], ["Ga", 0.3333, 0.1667, 0.2279], ["Ga", 0.5, 0.5, 0.2279], ["Ga", 0.6667, 0.8333, 0.2279], ["Ga", 0.5, 0.0, 0.2279], ["Ga", 0.6667, 0.3333, 0.2279], ["Ga", 0.8333, 0.6667, 0.2279], ["Ga", 0.8333, 0.1667, 0.2279], ["N", 0.1667, 0.6667, 0.2419], ["N", 0.3333, 1.0, 0.2419], ["N", 0.1667, 0.1667, 0.2419], ["N", 0.3333, 0.5, 0.2419], ["N", 0.5, 0.8333, 0.2419], ["N", 0.5, 0.3333, 0.2419], ["N", 0.6667, 0.6667, 0.2419], ["N", 0.8333, 1.0, 0.2419], ["N", 0.6667, 0.1667, 0.2419], ["N", 0.8333, 0.5, 0.2419], ["N", 0.0, 0.8333, 0.2419], ["N", 1.0, 0.3333, 0.2419], ["H", 0.3333, 1.0, 0.2643], ["H", 0.1667, 0.1667, 0.2643], ["H", 0.3333, 0.5, 0.2643], ["H", 0.5, 0.8333, 0.2643], ["H", 0.6667, 0.6667, 0.2643], ["H", 0.6667, 0.1667, 0.2643], ["H", 0.8333, 0.5, 0.2643], ["H", 0.0, 0.8333, 0.2643], ["H", 1.0, 0.3333, 0.2643], ["Ti", 0.5655, 0.9746, 0.7246], ["O", 0.7757, 0.3024, 0.749], ["O", 0.4849, 0.5208, 0.9564], ["O", 0.5181, 0.4977, 0.6579], ["Ta", 0.749, 0.7147, 0.742], ["Ti", 0.1222, 0.3676, 0.7963], ["O", 0.5473, 0.9957, 0.8259], ["O", 0.5286, 0.1468, 0.9722], ["Ti", 0.3172, 0.9828, 0.8791], ["O", 0.1508, 0.3387, 0.6571], ["O", 0.6816, 0.915, 0.8661], ["O", 0.8109, 0.7395, 0.8486], ["O", 0.6493, 0.6856, 0.7039], ["O", 0.0728, 0.6335, 0.6993], ["Ta", 0.4836, 0.8283, 0.8555], ["O", 0.2772, 0.081, 0.8546], ["O", 0.1055, 0.9903, 0.8005], ["O", 0.0189, 0.3406, 0.764], ["N", 0.3787, 0.1863, 0.6598], ["Ti", 0.8252, 0.2614, 0.9381], ["O", 0.0135, 0.423, 0.8153], ["O", 0.2078, 0.3102, 0.8556], ["O", 0.3016, 0.8253, 0.853], ["O", 0.1269, 0.8352, 0.957], ["O", 0.5628, 0.9718, 0.7636], ["O", 0.8358, 0.0746, 0.7686], ["O", 0.5503, 0.8036, 0.8136], ["Ta", 0.0333, 0.7663, 0.686], ["N", 0.8182, 0.1611, 0.6558], ["Ta", 0.5478, 0.3529, 0.8099], ["Ti", 0.8317, 0.9839, 0.9396], ["O", 0.1464, 0.5644, 0.8676], ["O", 0.9588, 0.9963, 0.6579], ["N", 0.1192, 0.8371, 0.889], ["Ti", 0.3158, 0.3503, 0.9393], ["O", 0.0157, 0.0618, 0.8543], ["O", 0.9604, 0.4636, 0.6516], ["Ti", 0.9594, 0.4218, 0.8814], ["O", 0.3041, 0.5014, 0.7901], ["O", 0.1963, 0.1928, 0.9125], ["O", 0.6578, 0.1919, 0.9228], ["O", 0.1846, 0.3468, 0.9607], ["O", 0.5318, 0.2624, 0.7738], ["O", 0.4646, 0.9798, 0.6545], ["Ta", 0.4916, 0.6975, 0.9309], ["Ta", 0.4757, 0.6594, 0.6876], ["O", 0.6316, 0.6642, 0.9114], ["N", 0.845, 0.7625, 0.7847], ["Ta", 0.0912, 0.7038, 0.8578], ["O", 0.3207, 0.5061, 0.7048], ["O", 0.4809, 0.3306, 0.7142], ["O", 0.3545, 0.4968, 0.9083], ["N", 0.6573, 0.8444, 0.9543], ["O", 0.6688, 0.3257, 0.6509], ["O", 0.8316, 0.2489, 0.8656], ["Ti", 0.8799, 0.3911, 0.7865], ["O", 0.4683, 0.8035, 0.7083], ["Ti", 0.62, 0.3368, 0.7393], ["Ti", 0.9123, 0.5177, 0.7255], ["Ti", 0.8126, 0.0072, 0.6733], ["O", 0.385, 0.6606, 0.6535], ["Ti", 0.6699, 0.5489, 0.9322], ["O", 0.517, 0.031, 0.8754], ["O", 0.9259, 0.9467, 0.9032], ["O", 0.7748, 0.4554, 0.8059], ["O", 0.8977, 0.691, 0.7173], ["O", 0.7111, 0.5166, 0.7486], ["O", 0.0239, 0.7208, 0.822], ["O", 0.3543, 0.2273, 0.9596], ["O", 0.898, 0.6933, 0.6556], ["Ti", 0.1352, 0.3725, 0.694], ["Ta", 0.3478, 0.0151, 0.6784], ["O", 0.5545, 0.3693, 0.9202], ["Ti", 0.9096, 0.2127, 0.7339], ["Ta", 0.0529, 0.1729, 0.8901], ["Ti", 0.6788, 0.0038, 0.7953], ["O", 0.8157, 0.9553, 0.8155], ["O", 0.7264, 0.5489, 0.9694], ["Ta", 0.5425, 0.3568, 0.6756], ["O", 0.7443, 0.1954, 0.8081], ["N", 0.5966, 0.5421, 0.8122], ["Ta", 0.654, 0.1646, 0.8488], ["O", 0.9223, 0.4284, 0.9185], ["O", 0.8735, 0.6785, 0.9237], ["O", 0.6646, 0.8522, 0.6572], ["O", 0.0893, 0.3596, 0.8947], ["O", 0.8436, 0.129, 0.9638], ["N", 0.9585, 0.3684, 0.7064], ["O", 0.3574, 0.6798, 0.9585], ["Ti", 0.2661, 0.4797, 0.8733], ["O", 0.8903, 0.9116, 0.7412], ["O", 0.9129, 0.5506, 0.8682], ["Ti", 0.829, 0.6498, 0.815], ["Ti", 0.4948, 0.191, 0.9356], ["O", 0.8868, 0.1422, 0.9127], ["Ta", 0.9373, 0.9699, 0.7826], ["Ti", 0.8336, 0.9028, 0.8572], ["O", 0.1881, 0.8602, 0.6541], ["Ti", 0.8329, 0.3275, 0.6721], ["O", 0.0557, 0.2097, 0.716], ["O", 0.3992, 0.6278, 0.8499], ["O", 0.9683, 0.9582, 0.9582], ["O", 0.8354, 0.3595, 0.9724], ["O", 0.0725, 0.1869, 0.8009], ["O", 0.3526, 0.052, 0.916], ["Ta", 0.0245, 0.8475, 0.9254], ["O", 0.9745, 0.5508, 0.7619], ["O", 0.1819, 0.9363, 0.7034], ["N", 0.5826, 0.6939, 0.7603], ["O", 0.7288, 0.3938, 0.7003], ["Ta", 0.4965, 0.6286, 0.7961], ["O", 0.4847, 0.0747, 0.7106], ["O", 0.4556, 0.7808, 0.8983], ["Ti", 0.1862, 0.1353, 0.827], ["O", 0.5839, 0.2853, 0.846], ["O", 0.7504, 0.0521, 0.7117], ["O", 0.3541, 0.2699, 0.8121]]}, "definitions": "The barrier for holes is the channel's valence edge less the insulator's, and that for electrons is the insulator's conduction edge less the channel's. By our own rule, the glass's valence edge passes over one filled level for every 20 anions, which in oxides usually puts it 0.2 to 0.7 eV under the highest, and with nitrogen can put it further. Its conduction edge passes over up to as many empty levels that are spread over fewer than ten atoms.", "run_times": ["r²SCAN and HSE06 on the channel's crystal (4 atoms): 11 s on 16 vCPUs (Intel Xeon).", "melt, quench and vibrations of the glass with PET-MAD, 6 runs (102 atoms): 1,533 to 1,703 s each on 4 vCPUs (AMD EPYC).", "r²SCAN relaxation of the glass in the DFT code, 6 runs (102 atoms): 271 to 496 s each on 16 vCPUs (AMD EPYC, Intel Xeon).", "levels of the glass in the DFT code, once with HSE06 and twice with dielectric-dependent PBE0, 6 runs (102 atoms): 257 to 975 s each on 16 vCPUs (AMD EPYC, Intel Xeon).", "melt and quench of the insulator on the channel with PET-MAD, 10 runs (285 atoms): 601 to 1,487 s each on 16 vCPUs (AMD EPYC, Intel Xeon).", "r²SCAN relaxation of the stack in the DFT code, 10 runs (375 atoms): 484 to 1,054 s each on 16 vCPUs (AMD EPYC, Intel Xeon)."]}